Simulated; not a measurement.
{"formula": "YScSe3", "space_group": "C2/m", "property": "point defect", "of": {"defect": "interstitial Sc"}, "method": {"name": "DD-RSH-CAM supercell at one k-point, with the atoms held where r²SCAN+rVV10 left them after a search in PBEsol, and corrected for its size", "program": "VASP 6.6.1, with our DFT code for the band gap and the permittivities, and pydefect 0.10.1 for the correction"}, "notes": ["Charges from +3 to +1 were calculated, in a supercell of 50 atoms whose images lie 11.0 Å apart. There, at one mean-value k-point, away from Γ, VASP relaxed seven defect structures with PBEsol, and then, with r²SCAN+rVV10, the best at each charge that the defect held. A relaxation stops, often at its first step in the second functional, once it is predicted to gain under 4 meV more in the first or 8 meV in the second, and that gain is counted. One that runs out of steps may have up to 50 meV left. The size correction (after Kumagai and Oba) uses a static permittivity of 18 to 26 by axis.", "VASP then ran DD-RSH-CAM on three of the defect's structures and on the perfect cell, with the atoms held. Those are the states that were stable in r²SCAN or might become so, with any other spin that lay lowest in PBEsol but that neither of the two could hold, and the hybrid hasn't tested any other charge. The valence-band top is the perfect cell's highest level, moved by r²SCAN's step from its k-point to the true top, and the gap of 1.7 eV is DD-RSH-CAM's by our DFT code. DD-RSH-CAM's share of exact exchange falls from 100% at short range to 13% at long range, which is the inverse of the crystal's electronic permittivity, and is half way between at 0.4 Å.", "Only its likeliest places were calculated, so a lower one may have been missed."], "caution": "Some of these results are doubtful; see the notes after them.", "values": {"stable_charges": null, "transition_levels": null}, "structure": {"cell": {"a": 6.822, "b": 12.063, "c": 6.68, "beta": 109.79}, "sites": [["Y", "4g", 0, 0.3318, 0], ["Sc", "2a", 0, 0, 0], ["Sc", "2d", 0, 0.5, 0.5], ["Se", "4i", 0.25, 0, 0.743], ["Se", "8j", 0.244, 0.156, 0.2535]], "relaxed_in": "r²SCAN+rVV10", "starting_structure": "a calculated one from the Alexandria database"}, "ground_state": {"method": "r²SCAN+rVV10", "program": "our DFT code", "energy_above_hull_meV_per_atom": 25, "magnetic_order": "none"}, "notes_on_the_results": {"notes": ["Its levels in DD-RSH-CAM aren't settled, since at a charge of +2 and +1 a carrier has a wide orbital, which in so small a cell gains up to 0.2 eV too much by exchange with itself.", "Counting from the valence-band top, the study from r²SCAN+rVV10's energies, in HSE06's gap of 1.4 eV, has (+3/+2) at 1.26 eV; (+2/+1) not settled; (+1/0) not settled. That puts (+3/+2) 0.18 eV below HSE06's conduction-band bottom. Not all of that study's levels are settled.", "These further numbers aren't settled. By DD-RSH-CAM's own states, at +3, +2 and +1, (+3/+2) lies 0.28 eV below the conduction-band bottom, and (+2/+1) lies 0.06 eV below the conduction-band bottom. The energy of so spread an electron depends on the cell. At its one k-point, the perfect crystal's lowest empty level lies 0.50 eV above the conduction-band bottom, and the electron gains up to 0.22 eV by exchange with itself.", "The remaining notes are on the crystal's structure and ground state.", "At its size, the gap in r²SCAN+rVV10 is typically 20 to 40% too narrow, by our tests, and can be under half the real one."], "on_the_method": {"known_error": "This sort of defect wasn't checked systematically, but donors' levels deeper than 0.1 eV were 0.4 eV from measured ones on average, and anion vacancies' 0.2 eV."}}, "run_times": {"this_property": ["Our DFT code, r²SCAN DFPT permittivity and Born charges with their ground state (10 atoms, 4×4×4 k-mesh, further k-points of its own for the field's response): 97 s on 16 vCPUs (Intel Xeon).", "Our DFT code, RPA@r²SCAN dielectric matrix at one q-point with its ground state (10 atoms, 3 k-points, 1,079 empty bands, 150 eV screening cutoff): 24 s on 16 vCPUs (Intel Xeon).", "Our DFT code, DD-RSH-CAM single point (10 atoms, 4×4×4 k-mesh): 4.2 min on 16 vCPUs (Intel Xeon).", "Our DFT code, r²SCAN single point, 2 runs (10 atoms): 8 s (36 k-points) and 21 s (180 k-points) on 4 vCPUs (AMD EPYC).", "Our DFT code, r²SCAN single point with band energies, 3 runs (10 atoms): from 12 s (80 k-points, bands at 4 k-points) to 25 s (36 k-points, bands at 68 k-points) on 4 vCPUs (AMD EPYC), summing to 50 s.", "Our DFT code, HSE06 single point (10 atoms, 4×4×4 k-mesh): 78 s on 16 vCPUs (AMD EPYC).", "Our DFT code, r²SCAN DFPT Γ-point phonons, permittivity and Born charges with their ground state (10 atoms, 4×4×4 k-mesh, further k-points of its own for the field's response): 65 s on 16 vCPUs (AMD EPYC).", "pydefect, finite-size charge corrections, 13 runs: 2 to 3 s each on 4 vCPUs, summing to 32 s.", "Its runs, timed or not, include those on the perfect crystal, and the semilocal search for the defect's structures."]}}